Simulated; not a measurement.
{"formula": "Li3NiCoMnO6", "space_group": "C2", "property": "the phonon spectrum, its stability, and the vibrational entropy and zero-point energy", "method": {"name": "harmonic phonons, starting from the crystal as relaxed in r²SCAN+U (U = 2.4 eV on Ni, 2.3 eV on Co and 1.7 eV on Mn)", "program": "dft", "settings": {"functional": "PBEsol"}, "run_in": "PBEsol", "as_run": ["The crystal was first relaxed again in that method, from 8.38 to 8.22 Å³ per atom. Its largest moment there is 2.37 μB, where r²SCAN+U gave 2.66.", "The LO–TO splitting is from Born charges and ε∞ found by perturbation theory with PBEsol."], "by_quantity": ["standard entropy: PBEsol, harmonic, at 298 K, on the crystal relaxed again in that", "heat capacity: PBEsol, harmonic, at constant volume, at 298 K, on the crystal relaxed again in that", "highest phonon at Γ without LO–TO splitting: PBEsol, harmonic, on the crystal relaxed again in that"], "in_general": "Force constants come from frozen waves, after relaxing the crystal again if the functional is another, and the LO–TO splitting from Born charges. Anharmonicity is left out, so a structure that heat keeps stable can have imaginary modes. Soft modes depend strongly on the cell, and therefore on the functional. Nine in ten simple crystals' entropies lie within 6% of measured ones (76 tests; CRC Handbook; Robie and Hemingway, 1995). The DFT code gives the forces and Born charges. Our own scripts find the force constants and frequencies at the calculated wavevectors. phonopy interpolates between them, and the scripts sum over its modes.", "caveats": ["The real crystal has Ni, Co and Mn mixed on one site. This is an ordered model of it."]}, "notes": ["Dispersion: every mode's frequency in cm⁻¹ along three lines from Γ, in the reciprocal axes of the conventional cell, up to the wave that doubles the primitive cell. A point with * is interpolated. At ζ = 0 the modes have the field of a long wave along that line. On a superlattice under 10 Å across, a low mode with * can be off by half or more, as one was in HfVGe."], "structure": {"cell": {"a": 4.962, "b": 8.574, "c": 5.014, "beta": 109.4}, "sites": [["Li", "2a", 0, 0, 0], ["Li", "2a", 0, 0.3328, 0], ["Li", "2a", 0, 0.6704, 0], ["Ni", "2b", 0, 0.167, 0.5], ["Co", "2b", 0, 0.8336, 0.5], ["Mn", "2b", 0, 0.5, 0.5], ["O", "4c", 0.2223, 0.6654, 0.7264], ["O", "4c", 0.247, 0.4911, 0.2774], ["O", "4c", 0.2498, 0.3442, 0.7246]], "relaxed_in": "r²SCAN+U (U = 2.4 eV on Ni, 2.3 eV on Co and 1.7 eV on Mn)", "starting_structure": "a calculated one from the Materials Project"}, "values": {"has_no_imaginary_phonon_by_PBEsol": true, "lowest_optical_phonon_at_Γ_(negative_if_imaginary)_by_PBEsol_in_cm⁻¹": 181, "highest_phonon_at_Γ_without_the_LO_shift_by_PBEsol_in_cm⁻¹": 579, "lowest_phonon_among_the_waves_that_double_the_cell_(negative_if_imaginary)_by_PBEsol_in_cm⁻¹": 82, "most_imaginary_phonon_(negative_or_0_if_there_is_none)_by_PBEsol_in_cm⁻¹": 0, "top_of_the_phonon_spectrum_by_PBEsol_in_cm⁻¹": 624, "mean_phonon_frequency_by_PBEsol_in_cm⁻¹": 377, "ratio_of_the_lowest_phonon_gap's_upper_edge_to_its_lower_(1_if_there_is_no_gap)_by_PBEsol": 1, "zero-point_energy_by_PBEsol_in_meV_per_atom": 70.1, "vibrational_entropy_at_298_K_by_PBEsol_in_J/(K·mol_of_atoms)": 15.4, "harmonic_heat_capacity_at_298_K_by_PBEsol_in_J/(K·mol_of_atoms)": 18.8}, "notes_on_the_results": {"notes": ["Harmonic phonons with PBEsol, by frozen waves at 6 distinct wavevectors, interpolated by phonopy from a superlattice that is at least 9 Å across. The crystal was first relaxed again in that method, from 8.38 to 8.22 Å³ per atom. Its largest moment there is 2.37 μB, where r²SCAN+U gave 2.66. The LO–TO splitting is from Born charges and ε∞ found by perturbation theory with PBEsol.", "Structure in PBEsol: {\"group\": \"C2\", \"cell\": {\"a\": 4.946, \"b\": 8.497, \"c\": 4.977, \"beta\": 109.42}, \"sites\": [[\"Li\", \"2a\", 0, 0, 0], [\"Li\", \"2a\", 0, 0.329, 0], [\"Li\", \"2a\", 0, 0.6707, 0], [\"Ni\", \"2b\", 0, 0.1668, 0.5], [\"Co\", \"2b\", 0, 0.8321, 0.5], [\"Mn\", \"2b\", 0, 0.4979, 0.5], [\"O\", \"4c\", 0.2244, 0.6645, 0.725], [\"O\", \"4c\", 0.2499, 0.491, 0.2793], [\"O\", \"4c\", 0.252, 0.3412, 0.7251]]} Neighbours: Li1, Li2 and Li3 have 6 O at 2.02 to 2.16 Å [LiO₆ octahedron, angles 83 to 97°]. Ni has 6 O (4 at 2.02 and 2 at 2.03 Å) [NiO₆ octahedron, angles 84 to 96°]. Co has 6 O (2 at 1.91 and 4 at 1.92 Å) [CoO₆ octahedron, angles 84 to 93°]. Mn has 6 O at 1.91 Å [MnO₆ octahedron, angles 84 to 94°]. O1, O2 and O3 have 1 Mn at 1.91 Å, 1 Co at 1.91 to 1.92 Å, 3 Li at 2.02 to 2.16 Å and 1 Ni at 2.02 to 2.03 Å. The shortest Li–Li distance is 2.80 Å, Ni–Mn 2.81 Å, Co–Mn 2.84 Å, Li–Co 2.84 Å, Ni–Co 2.84 Å, Li–Ni 2.84 Å and Li–Mn 2.87 Å.", "Stability: no mode is imaginary at the wavevectors that were calculated, and the interpolation finds none between them, though it can miss a weak instability to a uniform strain.", "At Γ the optical modes are at 181, 211, 237, 251, 252, 261, 295, 304, 307, 336, 349, 367, 369, 373, 383, 385, 398, 422, 436, 437, 451, 455, 474, 483, 489, 490, 501, 513, 519, 530, 542, 545 and 579 cm⁻¹. That is without the field of a longitudinal wave, with which the highest is 624 cm⁻¹. No mode elsewhere is higher.", "On the zone's boundary, where a wave doubles the cell, the lowest mode at each point is 82 cm⁻¹ at q = (0, 0, 1/2), 144 cm⁻¹ at q = (1/2, 1/2, 0), 145 cm⁻¹ at q = (1, 0, 0) ≡ (0, 1, 0), 146 cm⁻¹ at q = (1/2, 1/2, 1/2) and 151 cm⁻¹ at q = (1, 0, 1/2) ≡ (0, 1, 1/2). The softest has 33% of its kinetic energy on O, 23% on Ni, 22% on Co and 21% on Mn, and moves the atoms mostly along b. Here q is in the reciprocal axes of the conventional cell. After ≡ comes the shortest equivalent wavevector.", "The spectrum has no gap wider than 6 cm⁻¹.", "The mean frequency is 377 cm⁻¹. By element it is 338 for Li, 228 for Ni, 321 for Co, 309 for Mn and 441 for O. At 298 K the root-mean-square displacement along one axis, averaged over all directions, is 0.116 Å for Li, 0.066 Å for Ni, 0.056 Å for Co, 0.059 Å for Mn and 0.071 Å for O. On a superlattice under 10 Å across they may be off by 5% or more, since it has few of the long waves on which they rest.", "The zero-point energy is 70.1 meV per atom, and the vibrational free energy, with it, is 51 meV per atom at 298 K, −22 at 600 K and −175 at 1000 K. At 298 K the entropy is 15.4 and the heat capacity at constant volume 18.8 J/(K·mol of atoms), which is 75% of 3R. These leave out anharmonicity, thermal expansion and the spins' part.", "Along (ζ, 0, 0), ζ = 0: 0 (×3), 181, 234, 237, 252, 252, 266, 302, 304, 309, 336, 349, 369, 370, 373, 385, 385, 399, 425, 437, 442, 451, 455, 478, 484, 490, 499, 513, 514, 530, 538, 542, 579, 604; ζ = 1/2*: 133, 147, 180, 195, 209, 211, 234, 242, 255, 272, 292, 299, 310, 348, 359, 368, 384, 390, 397, 406, 412, 432, 447, 458, 468, 474, 480, 486, 493, 496, 509, 525, 537, 558, 566, 613; ζ = 1: 145, 153, 169, 182, 207, 212, 231, 242, 257, 261, 271, 284, 335, 337, 350, 369, 370, 376, 381, 403, 415, 443, 456, 457, 469, 470, 482, 486, 487, 500, 506, 532, 567, 567, 575, 609.", "Along (0, ζ, 0), ζ = 0: 0 (×3), 181, 211, 250, 251, 259, 261, 295, 307, 319, 336, 349, 367, 373, 373, 383, 385, 398, 422, 436, 443, 451, 465, 474, 487, 489, 501, 510, 519, 524, 541, 545, 578, 602; ζ = 1/2*: 73, 89, 144, 179, 216, 233, 237, 245, 275, 283, 294, 298, 322, 335, 353, 366, 375, 384, 390, 400, 420, 437, 441, 467, 471, 471, 483, 487, 494, 499, 525, 534, 549, 555, 572, 606; ζ = 1: 145, 153, 169, 182, 207, 212, 231, 242, 257, 261, 271, 284, 335, 337, 350, 369, 370, 376, 381, 403, 415, 443, 456, 457, 469, 470, 482, 486, 487, 500, 506, 532, 567, 567, 575, 609.", "Along (0, 0, ζ), ζ = 0: 0 (×3), 187, 211, 237, 252, 254, 261, 295, 304, 317, 338, 349, 369, 373, 382, 385, 396, 399, 436, 437, 450, 455, 473, 484, 489, 490, 501, 513, 519, 530, 532, 542, 579, 624; ζ = 1/4*: 55, 56, 111, 189, 206, 228, 243, 264, 265, 298, 301, 311, 334, 354, 369, 375, 378, 385, 398, 404, 433, 435, 450, 452, 466, 477, 489, 493, 505, 506, 512, 518, 528, 550, 598, 622; ζ = 1/2: 82, 83, 158, 193, 199, 219, 244, 259, 268, 292, 311, 312, 333, 357, 369, 372, 374, 385, 405, 407, 434, 435, 439, 444, 449, 484, 489, 490, 499, 509, 514, 521, 526, 549, 610, 620."]}, "run_times": {"this_calculation": ["PBEsol single point (24 atoms, 48 k-points, spin-polarised): 42 s on 4 vCPUs (AMD EPYC).", "PBEsol single point, 174 runs (spin-polarised): from 39 s (24 atoms, 224 k-points) to 13 min (48 atoms, 160 k-points) on 16 vCPUs, summing to 10 h.", "PBEsol relaxation (24 atoms, 96 k-points, spin-polarised, 6 steps): 73 s on 16 vCPUs (AMD EPYC).", "PBEsol single point with band energies, 3 runs (24 atoms, 224 k-points, spin-polarised): from 44 s (bands at 25 k-points) to 78 s (bands at 228 k-points) on 16 vCPUs, summing to 3.2 min.", "PBEsol DFPT permittivity and Born charges with their ground state (24 atoms, 224 k-points, 256-point k-mesh for the field's response in a reduced basis, spin-polarised): 11 min on 16 vCPUs (AMD EPYC).", "phonopy, phonon spectrum and thermal properties from given force constants (12 atoms): 6 s on 4 vCPUs (AMD EPYC).", "phonopy, phonon dispersion from given force constants (12 atoms): 2 s on 4 vCPUs (AMD EPYC).", "Together these used 165 vCPU-hours."]}}